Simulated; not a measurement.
{"title": "CH₂F₂ breaking its C–F bond, on bare β-Si₃N₄(10-10)", "sort": "an etchant's dissociation", "process": "chemical etching, by neutral molecules or atoms in a vacuum, with no ions, light or solvent", "equation": "the surface + CH₂F₂(g) → CH₂F (on 1 N) + F (on 1 Si), with the surface's N44–Si80 parted", "notation": "A star marks an atom that is bound to the rest of the solid, a dot a dangling bond, and (g) one molecule or atom in the gas.", "surface": "bare β-Si₃N₄(10-10).", "molecules": ["CH₂F₂, difluoromethane"], "series": [{"series": "A molecule breaks one of its bonds on a bare surface (the surface: bare β-Si₃N₄(10-10))", "what_changes": "the etchant", "here": "CH₂F₂"}, {"series": "A molecule breaks one of its bonds on a bare surface (the etchant: CH₂F₂)", "what_changes": "the surface and its site", "here": "bare β-Si₃N₄(10-10)"}], "method": {"slab": "The slab was cut from the bulk crystal, with six planes of Si. Its lowest layers are held at the bulk's places, and their cut bonds are capped with H. Its top was annealed with the learned potential PET-MAD-S 1.6, and r²SCAN+rVV10 then chose among several forms. For this record DFT relaxed all but the 48 held atoms of the slab's 96 (Si₃₆N₄₈H₁₂), in a periodic cell of 11.56 by 11.56 Å at 98° (1.32 nm²) that is 22.5 Å high. The cell's sides and the held atoms' places were set beforehand, with our DFT code, another plane-wave PAW code.", "dft": "Plane-wave PAW DFT in VASP 6.6.1, with a cutoff of 500 eV, the Γ point alone, Gaussian smearing of 0.01 eV and a dipole correction. Each gas is one molecule in a box, at the same cutoff. The PAW datasets are VASP's C_GW_new, F_GW_new, H_GW, N_GW_new and Si, whose projectors are applied in real space on slabs. Structures were converged on r²SCAN+rVV10's own forces, to 0.03 eV/Å unless a doubt says otherwise, by our optimiser, in which a learned potential only chooses the next point. Each energy is then a single point from a fresh start, with its total moment held at a whole number. Where a closed shell on a slab had orbitals that polarise easily, or a narrow gap, a start with opposed moments was tried too, and a triplet if that won, if the gap was narrow or, in r²SCAN+rVV10, if one atom had filled and empty levels close together. A molecule with a small gap was tried at other total moments. Other methods began from r²SCAN+rVV10's moments, and on a slab kept an open shell's total. The lowest state is given, and that search can miss a lower one. The values in HSE06-D3(BJ), rev-vdW-DF2 and RPBE are such single points on r²SCAN+rVV10's structures, and not those methods' own minima or saddles. RPBE has no dispersion term, so can put a state that dispersion binds, as it does a large adsorbed molecule, far too high. Short launches in RPBE start each run, seed its spins, and print the charges of r²SCAN+rVV10's orbitals, which they then hold still. Their energies and forces, of which VASP can warn, aren't used. HSE06's exact exchange is on VASP's coarser grid (PRECFOCK = Fast), which by an estimate puts about 1% of such cases off by 0.02 to 0.05 eV, or over 10% of a small value.", "search": "Paths were searched with the potential PET-MAD (PET-MAD-S 1.6, learned from r²SCAN without spin), with D3(BJ) added. From 4 choices of reacting atoms it relaxed 123 poses with the bonds half made, tried to climb from 18 of them to saddles, and drove the bonds from 10 other starts, and found 25 paths, repeats included. 2 of the lowest paths were then tried in DFT. The record gives one that runs downhill from the gas if there is one, and otherwise the lowest, preferring those without side reactions. Each saddle has a negative curvature in DFT, and was followed down on both sides. A lower path, or another reaction altogether, may exist. Any barrier between the gas and the path's start wasn't searched for in DFT. Beside those counts, a second search from 30 new starts, with another learned potential, offered DFT no further path. The lowest product was sought from poses of the whole gas, and then by 207 relaxations in another learned potential, with the fragments set down at random sites or as in like cases' products. DFT relaxed 3 of the forms that those searches gave. The times that are listed leave out those searches' runs on the potentials.", "zero_point_terms": "They are harmonic, from the vibrations of 11 atoms at and around the reacting bonds, with all the others held. DFT's are from central differences of 0.03 Å, which soften the turning of an X–H, so that a free H₂'s or HF's reads up to about 200i cm⁻¹. "}, "known_errors": ["This sort of step hasn't been checked against measurements. Where 17 saddles from the same search were set against experiments, mostly for small molecules on silicon and metals, r²SCAN+rVV10's energy from the gas was off by 0.38 eV on average (70% of their mean size), and too low in 16. These checks, and any counts of repeated searches, are from calculations in our DFT code, another code. The quickest 26 of 28 steps that were searched afresh in both codes had the same sort of outcome, though in one a search found only a part of the path. Their r²SCAN+rVV10 barriers and other energies differed by a mean 0.018 eV (under 2%), and by at most 0.05 eV but for two reaction energies (0.13 and 0.28 eV), whose searches probably found different products. The other 2 weren't compared.", "In a random 44 steps with a whole barrier, a harder search from another seed moved that by a mean 0.04 eV (3%), and lowered no highest saddle by over 0.05 eV, but in two it found only a barrier 0.3 or 0.5 eV (5 or 48%) higher. Of eight with a partial or stray path, it lowered one by 1.05 eV (75% of those barriers' mean). Of 11 with no barrier, it gave a saddle in one. ", "Energies are electronic ones, extrapolated to no smearing, with no zero-point, thermal or entropy terms and no spin–orbit coupling. They hold for this slab and coverage, and the slab's size wasn't varied for this case.", "The usual search tries only some starts, at nearby pairs of sites, so for a dissociation it can miss a much easier route, such as an attack from another side or by a farther atom."], "doubts": ["Some of these results are doubtful; see the notes after them."], "reacting_bonds": {"mechanism_searched": "One C–F bond parts. The halves were drawn towards open atoms of the surface, but are free to end anywhere, or to part further.", "site_and_mechanism": "with F drawn to Si and C to N", "bonds_to_break": ["F100–C97"], "pairs_that_the_search_drew_together": ["Si79–F100", "N67–C97"]}, "outcome": "One saddle was found on the path.", "values": [{"quantity": "barrier", "definition": "The energy of the saddle less that of the path's start.", "eV": {"r²SCAN+rVV10": 0.02, "HSE06-D3(BJ)": 0.08, "rev-vdW-DF2": 0.01, "RPBE": 0.06}, "agreement": "The slab's 3 methods with dispersion span 0.07 eV.", "zero_point_term_to_add_eV": {"r²SCAN+rVV10": -0.03}}, {"quantity": "saddle's energy from the gas", "definition": "The energy of the saddle less that of the reactants apart. It's negative where the saddle lies below the gas's level.", "eV": {"r²SCAN+rVV10": -0.96, "HSE06-D3(BJ)": -0.77, "rev-vdW-DF2": -0.85, "RPBE": -0.23}, "agreement": "The slab's 3 methods with dispersion agree on the sign, and span 0.19 eV, or 20% of r²SCAN+rVV10's value. RPBE, without dispersion, has the same sign as r²SCAN+rVV10.", "zero_point_term_to_add_eV": {"r²SCAN+rVV10": 0.0}}, {"quantity": "reverse barrier", "definition": "The energy of the saddle less that of the path's end.", "eV": {"r²SCAN+rVV10": 3.97, "HSE06-D3(BJ)": 4.06, "rev-vdW-DF2": 3.78, "RPBE": 3.7}, "agreement": "The slab's 3 methods with dispersion span 0.28 eV, or 7% of r²SCAN+rVV10's value.", "zero_point_term_to_add_eV": {"r²SCAN+rVV10": -0.06}}, {"quantity": "reaction energy", "definition": "The energy of the path's end less that of the reactants apart. It's negative where the step releases energy. The product is the minimum in which this path ends, and may not be the lowest.", "eV": {"r²SCAN+rVV10": -4.93, "HSE06-D3(BJ)": -4.83, "rev-vdW-DF2": -4.62, "RPBE": -3.92}, "agreement": "The slab's 3 methods with dispersion agree on the sign, and span 0.31 eV, or 6% of r²SCAN+rVV10's value. RPBE, without dispersion, has the same sign as r²SCAN+rVV10.", "zero_point_term_to_add_eV": {"r²SCAN+rVV10": 0.06}}], "rate_constants": {"about": "log₁₀ of rates in s⁻¹ over one saddle at one site, by harmonic transition-state theory. Each takes its method's energies, and r²SCAN+rVV10's quantum vibrations of the atoms that the zero-point terms cover, with those under 50 cm⁻¹ raised to that. The spread is that of the methods with dispersion. It isn't the whole error, since tunnelling, other paths, anharmonic motion and the other atoms' entropy are left out. None is given where a barrier is too low for the theory, or from a molecule that the method binds by under 3kT. They haven't been checked against measurements, and aren't rates of growth or etching.", "tables": [{"of": "From the path's start over the saddle. The molecule can desorb instead, so this doesn't rank gases by how readily they react.", "rates": [{"celsius": 25, "log10_per_second": {"r²SCAN+rVV10": null, "HSE06-D3(BJ)": 11.4, "rev-vdW-DF2": null, "RPBE": 11.6}}, {"celsius": 250, "log10_per_second": {"r²SCAN+rVV10": null, "HSE06-D3(BJ)": 11.8, "rev-vdW-DF2": null, "RPBE": 11.9}}, {"celsius": 600, "log10_per_second": {"r²SCAN+rVV10": null, "HSE06-D3(BJ)": 12.0, "rev-vdW-DF2": null, "RPBE": 12.1}}]}, {"of": "Backwards from the path's end over the saddle. ", "rates": [{"celsius": 25, "log10_per_second": {"r²SCAN+rVV10": -53.1, "HSE06-D3(BJ)": -54.8, "rev-vdW-DF2": -49.9, "RPBE": -48.6}, "spread_in_decades": 4.9}, {"celsius": 250, "log10_per_second": {"r²SCAN+rVV10": -24.5, "HSE06-D3(BJ)": -25.5, "rev-vdW-DF2": -22.7, "RPBE": -22.0}, "spread_in_decades": 2.8}, {"celsius": 600, "log10_per_second": {"r²SCAN+rVV10": -9.3, "HSE06-D3(BJ)": -9.9, "rev-vdW-DF2": -8.2, "RPBE": -7.8}, "spread_in_decades": 1.7}]}]}, "notes": ["A separate search over sites and conformers found no product of this equation alone that lies more than 0.05 eV below this path's."], "states": {"about": "All of these are r²SCAN+rVV10's, unless a key names another method. An atom's number is its place in the cell, and a bonded neighbour is any atom within about 1.3 times the sum of the covalent radii, which at a saddle can be a mere contact. Energies count from the surface before the step, with any arriving gas far away. An imaginary wavenumber is from DFT's curvature along a direction that the optimiser's model gave, so its size is roughly a lower limit. Stiff vibrations are the harmonic ones above 1300 cm⁻¹, of the atoms around the reacting bonds alone. A slab's gap and edges are those of the whole thin slab at its k-points, surface states and underside included, so they aren't the material's own. Where a molecule has no bound empty level, its LUMO is a state of its box. The dipole is the whole cell's, and is positive where its positive end is on top. Bader's charges are from VASP's smooth valence density, in basins that critic2 found, and in tests lay up to 0.23 e from those of our DFT code (about 6% of Si's, and 10% of H's). ", "in_order": [{"state": "the surface before the step", "is": "a minimum", "bonded_neighbours_Å": {"N67": "Si79 1.65, Si80 1.69, Si49 1.80", "Si79": "N65 1.63, N69 1.65, N67 1.65"}, "bader_charges_e": {"N67": -2.3, "Si79": 2.99}, "gap_eV": {"r²SCAN+rVV10": 1.86, "HSE06-D3(BJ)": 2.73}, "band_edges_from_the_vacuum_eV": {"r²SCAN+rVV10": {"highest_filled": -5.13, "lowest_empty": -3.27}, "HSE06-D3(BJ)": {"highest_filled": -5.69, "lowest_empty": -2.96}}, "dipole_e_Å": -0.93}, {"state": "the arriving gas", "is": "a molecule of CH₂F₂", "lengths_Å": {"F100–C97": 1.36}, "stiff_vibrations_per_cm": [1437, 1518, 3028, 3103], "bonded_neighbours_Å": {"C97": "H98 1.09, H99 1.09, F100 1.36, F101 1.36", "F100": "C97 1.36"}, "bader_charges_e": {"C97": 1.16, "F100": -0.67}, "homo_lumo_gap_eV": {"r²SCAN+rVV10": 8.4, "HSE06-D3(BJ)": 9.16}}, {"state": "the path's start", "is": "a minimum", "energy_eV": -0.98, "lengths_Å": {"F100–C97": 1.6, "Si79–F100": 1.82, "N67–C97": 2.98}, "stiff_vibrations_per_cm": [1385, 1511, 3008, 3190], "bonded_neighbours_Å": {"N67": "Si79 1.68, Si80 1.68, Si49 1.78", "Si79": "N65 1.65, N69 1.67, N67 1.68, F100 1.82", "C97": "H99 1.09, H98 1.10, F101 1.30, F100 1.60", "F100": "C97 1.60, Si79 1.82"}, "bader_charges_e": {"N67": -2.31, "Si79": 3.12, "C97": 0.89, "F100": -0.7, "sum over the atoms from the gas": -0.01}, "gap_eV": {"r²SCAN+rVV10": 1.85, "HSE06-D3(BJ)": 2.74}, "dipole_e_Å": -0.41}, {"state": "the saddle", "is": "a saddle", "energy_eV": -0.96, "lengths_Å": {"F100–C97": 1.8, "Si79–F100": 1.73, "N67–C97": 2.92}, "stiff_vibrations_per_cm": [1325, 1512, 2930, 3211], "bonded_neighbours_Å": {"N67": "Si80 1.68, Si79 1.69, Si49 1.77", "Si79": "N65 1.66, N69 1.69, N67 1.69, F100 1.73", "C97": "H99 1.09, H98 1.10, F101 1.28", "F100": "Si79 1.73"}, "bader_charges_e": {"N67": -2.31, "Si79": 3.13, "C97": 0.79, "F100": -0.74, "sum over the atoms from the gas": -0.04}, "gap_eV": {"r²SCAN+rVV10": 0.54, "HSE06-D3(BJ)": 1.58}, "dipole_e_Å": -0.33}, {"state": "the path's end", "is": "a minimum", "energy_eV": -4.93, "lengths_Å": {"F100–C97": 4.0, "Si79–F100": 1.58, "N67–C97": 3.01}, "stiff_vibrations_per_cm": [1423, 1474, 3022, 3091], "bonded_neighbours_Å": {"N67": "Si80 1.66, Si79 1.75, Si49 1.77", "Si79": "F100 1.58, N65 1.69, N69 1.70, N67 1.75", "C97": "H98 1.09, H99 1.09, F101 1.40, N73 1.44", "F100": "Si79 1.58"}, "bader_charges_e": {"N67": -2.3, "Si79": 3.16, "C97": 0.91, "F100": -0.85, "sum over the atoms from the gas": -0.44}, "gap_eV": {"r²SCAN+rVV10": 2.12, "HSE06-D3(BJ)": 3.0}, "dipole_e_Å": -0.88, "other_bonds_since_the_reactants": "N73–C97 formed, and N44–Si80 parted"}]}, "structures": {"about": "Positions in Å of the reacting groups and the atoms that hold them, with the vacuum along +z. The minima and saddles are r²SCAN+rVV10's. The slab is periodic in its plane, so two bonded atoms may be printed a cell apart.", "the path's start": "Si49 3.98 10.16 11.38; N65 0.34 8.12 12.09; N67 3.01 9.00 12.31; N69 0.86 10.86 12.30; N73 4.85 11.09 12.38; Si79 1.38 9.30 12.59; Si80 3.69 7.55 11.79; C97 2.63 10.51 14.85; H98 2.46 11.36 14.18; H99 3.54 9.93 14.73; F100 1.53 9.45 14.40; F101 2.31 10.74 16.09", "the saddle": "Si49 3.97 10.15 11.37; N65 0.34 8.12 12.11; N67 3.00 8.99 12.29; N69 0.86 10.86 12.29; N73 4.84 11.08 12.39; Si79 1.38 9.30 12.65; Si80 3.68 7.54 11.80; C97 2.89 10.64 14.69; H98 2.63 11.43 13.96; H99 3.70 9.94 14.51; F100 1.56 9.47 14.36; F101 2.65 10.93 15.92", "the path's end": "Si49 3.94 10.05 11.29; N65 0.36 8.13 12.04; N67 3.02 8.99 12.36; N69 0.86 10.84 12.34; N73 4.84 11.07 12.32; Si79 1.34 9.27 12.80; Si80 3.58 7.44 12.17; C97 4.78 10.99 13.76; H98 3.77 11.12 14.13; H99 5.26 10.07 14.12; F100 1.30 9.13 14.37; F101 5.54 12.06 14.25"}, "notes_on_the_results": {"doubts": ["This is the cleaved face, on which half of the threefold Si atoms have sunk towards a fourth N. It has states in the gap.", "By the path's end, N44–Si80 parted too. The search didn't ask for that, and the energies include it."]}, "run_times": ["search for the step's paths with the learned potential PET-MAD and D3(BJ) (101 atoms): 1,616 s on 16 vCPUs (AMD EPYC).", "starts for a second search with the learned potential PET-MAD and D3(BJ) (101 atoms): 207 s on 8 vCPUs (Intel Xeon).", "searches for saddles and their ends with a learned potential, and not DFT (101 atoms): 29 s on one shared H100.", "r²SCAN+rVV10 relaxation in VASP, with the learned potential PET-MAD choosing the steps, 7 runs (96 to 101 atoms): 232 to 816 s each on 32 vCPUs (AMD EPYC, Intel Xeon).", "r²SCAN+rVV10 single point in VASP, after a rough start in RPBE, 10 runs (96 to 101 atoms): 152 to 258 s each on 32 vCPUs (AMD EPYC, Intel Xeon).", "r²SCAN+rVV10 relaxation of a molecule in VASP, with the learned potential PET-MAD choosing the steps (5 atoms): 182 s on 8 vCPUs (AMD EPYC).", "r²SCAN+rVV10 single point of a molecule in VASP, after a rough start in RPBE (5 atoms): 83 s on 8 vCPUs (Intel Xeon).", "r²SCAN+rVV10 search for saddles and their ends in VASP, with the learned potential PET-MAD choosing the steps (101 atoms): 3,038 s on 32 vCPUs (AMD EPYC).", "rev-vdW-DF2 single point of a molecule in VASP, after a rough start in RPBE (5 atoms): 37 s on 8 vCPUs (AMD EPYC).", "RPBE single point of a molecule in VASP, after a rough start in RPBE (5 atoms): 20 s on 8 vCPUs (AMD EPYC).", "HSE06-D3(BJ) single point of a molecule in VASP, after a rough start in RPBE (5 atoms): 31 s on 8 vCPUs (AMD EPYC).", "rev-vdW-DF2 single point in VASP, after a rough start in RPBE, 4 runs (96 to 101 atoms): 133 to 914 s each on 16 vCPUs (AMD EPYC).", "RPBE single point in VASP, after a rough start in RPBE, 4 runs (96 to 101 atoms): 97 to 871 s each on 16 vCPUs (AMD EPYC, Intel Xeon).", "HSE06-D3(BJ) single point in VASP, after a rough start in RPBE, 4 runs (96 to 101 atoms): 237 to 327 s each on 32 vCPUs (AMD EPYC, Intel Xeon).", "r²SCAN+rVV10 force constants by finite differences in VASP, 4 runs (96 to 101 atoms): 1,169 to 3,944 s each on 32 vCPUs (AMD EPYC, Intel Xeon).", "r²SCAN+rVV10 force constants by finite differences in VASP (5 atoms): 788 s on 8 vCPUs (AMD EPYC)."]}